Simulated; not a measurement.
{"material": "amorphous Ti₀.₉Y₀.₁O₁.₉₅ on GaN", "family": "amorphous insulators on GaN and silicon carbide", "design": {"channel": "GaN", "host": "Ti", "guest": "Y", "share": 0.1, "nitrogen": 0}, "what": "one periodic stack of amorphous Ti₀.₉Y₀.₁O₁.₉₅ and GaN(0001), with two interfaces", "formula": "Ga120Ti33Y4H18N120O81", "method": "Quenched from the melt with the learned potential PET-MAD, and partly relaxed in r²SCAN with the channel's inner planes held. The barriers use this stack's line-up, HSE06 edges for the channel, and dielectric-dependent PBE0 edges for the vibrating glass. The channel is two mirrored halves, whose backs are capped with hydrogen and face each other across a gap.", "check_against_measurements": {"summary": "Barriers for holes were compared with 18 photoemission values from three groups, mostly of simple oxides on GaN. A change of insulator within one group's values was 0.63 eV off, against 1.03 eV for predicting no change, but among the metal oxides alone it was hardly better than predicting no change. Barriers for electrons failed the same check (1.6 eV off, no better than no change), and oxynitrides, the interface's own dipole and the other properties are unchecked.", "properties": {"barrier for holes": {"bar": "missed, with an error in a change of 0.63 eV, where 0.5 was allowed and predicting no change gives 1.03", "least_change_taken_as_resolved": "0.65 eV"}}, "failed": {"barrier for electrons": "an error in a change of 1.63 eV, against a bar of 0.50 and 1.60 for predicting no change"}}, "known_limit": "Against 12 measured cases on GaN and SiC, ten of this method's conduction edges were within about 0.8 eV, as often high as low. MgO's was about 3 eV too low, and that of an oxide of Al and Ti 1.5 eV too high. So a change in the barrier for electrons between insulators was no better than predicting none.", "caveats": ["By our own rule, a cell is partly crystallised if its cations' strongest Bragg peak is over half a perfect crystal's. Glassy ones have 0.15 to 0.4 of it, and some lie between.", "The hybrid's gaps of these glasses can miss those of real films by about 2 eV either way. Silica's is 9.9 eV against a measured 8.9 (Afanas'ev and Stesmans, 2000), and MgO's barriers on GaN are 2.3 eV for holes and 0.1 for electrons, against a measured 1.2 and 2.8 (Supardan and colleagues, 2019)."], "against_photoemission": "This very pair wasn't compared. In the check's TiO₂ on GaN, the insulator's conduction edge over the channel's valence edge is 0.53 eV above one group's measured value, and the barrier for holes is 0.34 eV above one group's measured value. This design may miss by another amount.", "quench_ps": 13.8, "partly_crystallised": false, "strongest_bragg_peak_of_the_cations": 0.374, "barriers_ev": {"electrons": 0.589, "holes": 0.916}, "r2scan_gap_at_one_k_point_ev": 2.429, "largest_force_left_ev_angstrom": 0.09, "structure_from_learned_potential": {"lattice_angstrom": [[9.567, 5.524, 0.0], [-9.567, 5.524, 0.0], [0.0, 0.0, 46.437]], "sites_fractional": [["Ga", 0.0008, 0.4948, 0.6058], ["Ga", 0.1688, 0.8352, 0.6076], ["Ga", 0.9998, 0.9989, 0.6033], ["Ga", 0.164, 0.3284, 0.603], ["Ga", 0.3344, 0.6656, 0.6026], ["Ga", 0.333, 0.1684, 0.604], ["Ga", 0.4997, 0.4974, 0.6041], ["Ga", 0.6636, 0.8278, 0.6039], ["Ga", 0.501, 0.9972, 0.6041], ["Ga", 0.6653, 0.3312, 0.604], ["Ga", 0.8341, 0.6662, 0.6038], ["Ga", 0.8304, 0.1624, 0.6022], ["N", 0.1645, 0.6658, 0.592], ["N", 0.3343, 1.0, 0.5917], ["N", 0.1655, 0.1635, 0.5892], ["N", 0.3319, 0.4963, 0.5906], ["N", 0.5011, 0.8328, 0.5892], ["N", 0.5006, 0.3322, 0.5897], ["N", 0.667, 0.6637, 0.5899], ["N", 0.8307, 0.9951, 0.5904], ["N", 0.6649, 0.1651, 0.5898], ["N", 0.835, 0.4984, 0.5914], ["N", 0.0023, 0.832, 0.5908], ["N", 0.9981, 0.3306, 0.5896], ["Ga", 0.1657, 0.6669, 0.5492], ["Ga", 0.3331, 0.9997, 0.5491], ["Ga", 0.1667, 0.1662, 0.5479], ["Ga", 0.3334, 0.4994, 0.5483], ["Ga", 0.5007, 0.8338, 0.5479], ["Ga", 0.5001, 0.3332, 0.5482], ["Ga", 0.6668, 0.6663, 0.5482], ["Ga", 0.8329, 0.9989, 0.5482], ["Ga", 0.666, 0.1665, 0.5481], ["Ga", 0.8338, 0.4997, 0.5489], ["Ga", 0.0009, 0.8331, 0.5488], ["Ga", 0.9999, 0.3336, 0.548], ["N", 0.0, 0.5, 0.5345], ["N", 0.1667, 0.8333, 0.5345], ["N", 0.0, 0.0, 0.5345], ["N", 0.1667, 0.3333, 0.5345], ["N", 0.3333, 0.6667, 0.5345], ["N", 0.3333, 0.1667, 0.5345], ["N", 0.5, 0.5, 0.5345], ["N", 0.6667, 0.8333, 0.5345], ["N", 0.5, 0.0, 0.5345], ["N", 0.6667, 0.3333, 0.5345], ["N", 0.8333, 0.6667, 0.5345], ["N", 0.8333, 0.1667, 0.5345], ["Ga", 0.0, 0.5, 0.4923], ["Ga", 0.1667, 0.8333, 0.4923], ["Ga", 0.0, 0.0, 0.4923], ["Ga", 0.1667, 0.3333, 0.4923], ["Ga", 0.3333, 0.6667, 0.4923], ["Ga", 0.3333, 0.1667, 0.4923], ["Ga", 0.5, 0.5, 0.4923], ["Ga", 0.6667, 0.8333, 0.4923], ["Ga", 0.5, 0.0, 0.4923], ["Ga", 0.6667, 0.3333, 0.4923], ["Ga", 0.8333, 0.6667, 0.4923], ["Ga", 0.8333, 0.1667, 0.4923], ["N", 0.1667, 0.6667, 0.4786], ["N", 0.3333, 1.0, 0.4786], ["N", 0.1667, 0.1667, 0.4786], ["N", 0.3333, 0.5, 0.4786], ["N", 0.5, 0.8333, 0.4786], ["N", 0.5, 0.3333, 0.4786], ["N", 0.6667, 0.6667, 0.4786], ["N", 0.8333, 1.0, 0.4786], ["N", 0.6667, 0.1667, 0.4786], ["N", 0.8333, 0.5, 0.4786], ["N", 0.0, 0.8333, 0.4786], ["N", 1.0, 0.3333, 0.4786], ["Ga", 0.1667, 0.6667, 0.4364], ["Ga", 0.3333, 1.0, 0.4364], ["Ga", 0.1667, 0.1667, 0.4364], ["Ga", 0.3333, 0.5, 0.4364], ["Ga", 0.5, 0.8333, 0.4364], ["Ga", 0.5, 0.3333, 0.4364], ["Ga", 0.6667, 0.6667, 0.4364], ["Ga", 0.8333, 1.0, 0.4364], ["Ga", 0.6667, 0.1667, 0.4364], ["Ga", 0.8333, 0.5, 0.4364], ["Ga", 0.0, 0.8333, 0.4364], ["Ga", 1.0, 0.3333, 0.4364], ["N", 0.0, 0.5, 0.4226], ["N", 0.1667, 0.8333, 0.4226], ["N", 0.0, 0.0, 0.4226], ["N", 0.1667, 0.3333, 0.4226], ["N", 0.3333, 0.6667, 0.4226], ["N", 0.3333, 0.1667, 0.4226], ["N", 0.5, 0.5, 0.4226], ["N", 0.6667, 0.8333, 0.4226], ["N", 0.5, 0.0, 0.4226], ["N", 0.6667, 0.3333, 0.4226], ["N", 0.8333, 0.6667, 0.4226], ["N", 0.8333, 0.1667, 0.4226], ["Ga", 0.0, 0.5, 0.3805], ["Ga", 0.1667, 0.8333, 0.3805], ["Ga", 0.0, 0.0, 0.3805], ["Ga", 0.1667, 0.3333, 0.3805], ["Ga", 0.3333, 0.6667, 0.3805], ["Ga", 0.3333, 0.1667, 0.3805], ["Ga", 0.5, 0.5, 0.3805], ["Ga", 0.6667, 0.8333, 0.3805], ["Ga", 0.5, 0.0, 0.3805], ["Ga", 0.6667, 0.3333, 0.3805], ["Ga", 0.8333, 0.6667, 0.3805], ["Ga", 0.8333, 0.1667, 0.3805], ["N", 0.1667, 0.6667, 0.3667], ["N", 0.3333, 1.0, 0.3667], ["N", 0.1667, 0.1667, 0.3667], ["N", 0.3333, 0.5, 0.3667], ["N", 0.5, 0.8333, 0.3667], ["N", 0.5, 0.3333, 0.3667], ["N", 0.6667, 0.6667, 0.3667], ["N", 0.8333, 1.0, 0.3667], ["N", 0.6667, 0.1667, 0.3667], ["N", 0.8333, 0.5, 0.3667], ["N", 0.0, 0.8333, 0.3667], ["N", 1.0, 0.3333, 0.3667], ["H", 0.3333, 1.0, 0.3447], ["H", 0.1667, 0.1667, 0.3447], ["H", 0.3333, 0.5, 0.3447], ["H", 0.5, 0.8333, 0.3447], ["H", 0.6667, 0.6667, 0.3447], ["H", 0.6667, 0.1667, 0.3447], ["H", 0.8333, 0.5, 0.3447], ["H", 0.0, 0.8333, 0.3447], ["H", 1.0, 0.3333, 0.3447], ["Ga", 0.0005, 0.5056, 0.0004], ["Ga", 0.1735, 0.8383, 0.9987], ["Ga", 0.9989, 0.0056, 0.001], ["Ga", 0.1681, 0.3351, 0.0002], ["Ga", 0.3312, 0.6636, 0.9979], ["Ga", 0.3329, 0.1697, 0.0004], ["Ga", 0.5028, 0.5045, 0.0018], ["Ga", 0.6705, 0.8375, 0.9982], ["Ga", 0.501, 0.0074, 0.9989], ["Ga", 0.6711, 0.3396, 0.0015], ["Ga", 0.8311, 0.6693, 0.0001], ["Ga", 0.8318, 0.1687, 0.0005], ["N", 0.1702, 0.6708, 0.0134], ["N", 0.3339, 0.0032, 0.014], ["N", 0.1673, 0.1696, 0.0148], ["N", 0.3339, 0.5023, 0.0142], ["N", 0.4992, 0.8352, 0.0106], ["N", 0.5012, 0.3361, 0.0135], ["N", 0.6675, 0.6723, 0.0145], ["N", 0.831, 0.0023, 0.0146], ["N", 0.6666, 0.1701, 0.0146], ["N", 0.8364, 0.5067, 0.015], ["N", 0.0035, 0.837, 0.0117], ["N", 0.0007, 0.3371, 0.0127], ["Ga", 0.1678, 0.6676, 0.0555], ["Ga", 0.3335, 0.0001, 0.0557], ["Ga", 0.167, 0.1671, 0.0562], ["Ga", 0.3332, 0.5006, 0.0559], ["Ga", 0.5, 0.8335, 0.0544], ["Ga", 0.5, 0.3333, 0.0559], ["Ga", 0.6672, 0.6681, 0.0561], ["Ga", 0.8325, 0.9999, 0.0561], ["Ga", 0.6665, 0.1667, 0.0561], ["Ga", 0.834, 0.5011, 0.0564], ["Ga", 0.001, 0.8338, 0.0551], ["Ga", 0.0001, 0.3337, 0.0555], ["N", 0.0, 0.5, 0.0697], ["N", 0.1667, 0.8333, 0.0697], ["N", 0.0, 0.0, 0.0697], ["N", 0.1667, 0.3333, 0.0697], ["N", 0.3333, 0.6667, 0.0697], ["N", 0.3333, 0.1667, 0.0697], ["N", 0.5, 0.5, 0.0697], ["N", 0.6667, 0.8333, 0.0697], ["N", 0.5, 0.0, 0.0697], ["N", 0.6667, 0.3333, 0.0697], ["N", 0.8333, 0.6667, 0.0697], ["N", 0.8333, 0.1667, 0.0697], ["Ga", 0.0, 0.5, 0.1119], ["Ga", 0.1667, 0.8333, 0.1119], ["Ga", 0.0, 0.0, 0.1119], ["Ga", 0.1667, 0.3333, 0.1119], ["Ga", 0.3333, 0.6667, 0.1119], ["Ga", 0.3333, 0.1667, 0.1119], ["Ga", 0.5, 0.5, 0.1119], ["Ga", 0.6667, 0.8333, 0.1119], ["Ga", 0.5, 0.0, 0.1119], ["Ga", 0.6667, 0.3333, 0.1119], ["Ga", 0.8333, 0.6667, 0.1119], ["Ga", 0.8333, 0.1667, 0.1119], ["N", 0.1667, 0.6667, 0.1256], ["N", 0.3333, 1.0, 0.1256], ["N", 0.1667, 0.1667, 0.1256], ["N", 0.3333, 0.5, 0.1256], ["N", 0.5, 0.8333, 0.1256], ["N", 0.5, 0.3333, 0.1256], ["N", 0.6667, 0.6667, 0.1256], ["N", 0.8333, 1.0, 0.1256], ["N", 0.6667, 0.1667, 0.1256], ["N", 0.8333, 0.5, 0.1256], ["N", 0.0, 0.8333, 0.1256], ["N", 1.0, 0.3333, 0.1256], ["Ga", 0.1667, 0.6667, 0.1678], ["Ga", 0.3333, 1.0, 0.1678], ["Ga", 0.1667, 0.1667, 0.1678], ["Ga", 0.3333, 0.5, 0.1678], ["Ga", 0.5, 0.8333, 0.1678], ["Ga", 0.5, 0.3333, 0.1678], ["Ga", 0.6667, 0.6667, 0.1678], ["Ga", 0.8333, 1.0, 0.1678], ["Ga", 0.6667, 0.1667, 0.1678], ["Ga", 0.8333, 0.5, 0.1678], ["Ga", 0.0, 0.8333, 0.1678], ["Ga", 1.0, 0.3333, 0.1678], ["N", 0.0, 0.5, 0.1816], ["N", 0.1667, 0.8333, 0.1816], ["N", 0.0, 0.0, 0.1816], ["N", 0.1667, 0.3333, 0.1816], ["N", 0.3333, 0.6667, 0.1816], ["N", 0.3333, 0.1667, 0.1816], ["N", 0.5, 0.5, 0.1816], ["N", 0.6667, 0.8333, 0.1816], ["N", 0.5, 0.0, 0.1816], ["N", 0.6667, 0.3333, 0.1816], ["N", 0.8333, 0.6667, 0.1816], ["N", 0.8333, 0.1667, 0.1816], ["Ga", 0.0, 0.5, 0.2237], ["Ga", 0.1667, 0.8333, 0.2237], ["Ga", 0.0, 0.0, 0.2237], ["Ga", 0.1667, 0.3333, 0.2237], ["Ga", 0.3333, 0.6667, 0.2237], ["Ga", 0.3333, 0.1667, 0.2237], ["Ga", 0.5, 0.5, 0.2237], ["Ga", 0.6667, 0.8333, 0.2237], ["Ga", 0.5, 0.0, 0.2237], ["Ga", 0.6667, 0.3333, 0.2237], ["Ga", 0.8333, 0.6667, 0.2237], ["Ga", 0.8333, 0.1667, 0.2237], ["N", 0.1667, 0.6667, 0.2375], ["N", 0.3333, 1.0, 0.2375], ["N", 0.1667, 0.1667, 0.2375], ["N", 0.3333, 0.5, 0.2375], ["N", 0.5, 0.8333, 0.2375], ["N", 0.5, 0.3333, 0.2375], ["N", 0.6667, 0.6667, 0.2375], ["N", 0.8333, 1.0, 0.2375], ["N", 0.6667, 0.1667, 0.2375], ["N", 0.8333, 0.5, 0.2375], ["N", 0.0, 0.8333, 0.2375], ["N", 1.0, 0.3333, 0.2375], ["H", 0.3333, 1.0, 0.2595], ["H", 0.1667, 0.1667, 0.2595], ["H", 0.3333, 0.5, 0.2595], ["H", 0.5, 0.8333, 0.2595], ["H", 0.6667, 0.6667, 0.2595], ["H", 0.6667, 0.1667, 0.2595], ["H", 0.8333, 0.5, 0.2595], ["H", 0.0, 0.8333, 0.2595], ["H", 1.0, 0.3333, 0.2595], ["O", 0.1715, 0.8599, 0.6469], ["Ti", 0.478, 0.8124, 0.6661], ["O", 0.2117, 0.2916, 0.8318], ["O", 0.4392, 0.9852, 0.7924], ["O", 0.7452, 0.4847, 0.846], ["O", 0.725, 0.132, 0.802], ["O", 0.9922, 0.1233, 0.7946], ["O", 0.3257, 0.2691, 0.6935], ["O", 0.0326, 0.2019, 0.6885], ["O", 0.8103, 0.7967, 0.6882], ["O", 0.3327, 0.794, 0.6883], ["O", 0.5942, 0.3196, 0.7954], ["O", 0.6607, 0.7307, 0.8497], ["Ti", 0.8163, 0.027, 0.9344], ["O", 0.307, 0.1524, 0.961], ["Ti", 0.1327, 0.1639, 0.9383], ["O", 0.7215, 0.0053, 0.8568], ["O", 0.3629, 0.6924, 0.6411], ["Ti", 0.1206, 0.4261, 0.8435], ["O", 0.818, 0.1593, 0.6423], ["O", 0.3215, 0.9575, 0.8993], ["Y", 0.9185, 0.6246, 0.872], ["O", 0.6974, 0.0742, 0.9136], ["O", 0.2671, 0.6898, 0.9047], ["Ti", 0.3939, 0.7899, 0.7815], ["Ti", 0.574, 0.3744, 0.836], ["Ti", 0.4884, 0.3279, 0.6687], ["O", 0.5061, 0.5262, 0.9619], ["O", 0.6396, 0.4914, 0.6866], ["O", 0.6451, 0.1579, 0.7476], ["O", 0.0584, 0.3253, 0.7484], ["Ti", 0.5047, 0.4045, 0.7709], ["Ti", 0.5948, 0.1579, 0.7846], ["O", 0.5248, 0.9919, 0.6438], ["Ti", 0.147, 0.9498, 0.8853], ["O", 0.0066, 0.5456, 0.9613], ["O", 0.9506, 0.8414, 0.8767], ["Ti", 0.1149, 0.1092, 0.8244], ["O", 0.1535, 0.4634, 0.8038], ["Ti", 0.645, 0.6594, 0.6683], ["O", 0.7109, 0.3633, 0.9628], ["Ti", 0.1673, 0.6779, 0.9386], ["O", 0.1345, 0.1042, 0.7437], ["Ti", 0.7969, 0.8819, 0.8683], ["O", 0.4767, 0.7129, 0.8008], ["O", 0.1259, 0.0006, 0.6878], ["Y", 0.5455, 0.0609, 0.8771], ["Ti", 0.3616, 0.4946, 0.9386], ["O", 0.194, 0.3341, 0.9608], ["Ti", 0.2837, 0.9106, 0.8221], ["O", 0.2955, 0.6452, 0.754], ["Ti", 0.0022, 0.1423, 0.7546], ["O", 0.5197, 0.4954, 0.6435], ["O", 0.7495, 0.5938, 0.9104], ["Ti", 0.8417, 0.1118, 0.8273], ["O", 0.5236, 0.1832, 0.916], ["O", 0.6191, 0.5472, 0.7504], ["O", 0.354, 0.4404, 0.7608], ["O", 0.426, 0.2353, 0.7502], ["Ti", 0.2083, 0.8539, 0.687], ["O", 0.5021, 0.0546, 0.9605], ["O", 0.1546, 0.8154, 0.8563], ["O", 0.6415, 0.7936, 0.6432], ["Ti", 0.2857, 0.3138, 0.8746], ["Ti", 0.8427, 0.5291, 0.9373], ["O", 0.4606, 0.437, 0.8601], ["Ti", 0.3605, 0.051, 0.9362], ["O", 0.9365, 0.0099, 0.8414], ["O", 0.8002, 0.6504, 0.9609], ["O", 0.1254, 0.2959, 0.6418], ["O", 0.7006, 0.8442, 0.9585], ["Ti", 0.9624, 0.2864, 0.6636], ["O", 0.2244, 0.8425, 0.9584], ["O", 0.0156, 0.6575, 0.9156], ["Y", 0.8449, 0.5066, 0.6738], ["O", 0.9887, 0.4614, 0.6457], ["Ti", 0.4915, 0.6075, 0.8338], ["O", 0.8393, 0.6757, 0.6442], ["O", 0.5137, 0.487, 0.8091], ["O", 0.2943, 0.6157, 0.9577], ["O", 0.518, 0.1882, 0.6861], ["Y", 0.5002, 0.6457, 0.7377], ["Ti", 0.9654, 0.8473, 0.6689], ["O", 0.9395, 0.2799, 0.8418], ["O", 0.0058, 0.0015, 0.6433], ["O", 0.8206, 0.2965, 0.6867], ["Ti", 0.203, 0.4631, 0.7682], ["O", 0.1724, 0.3829, 0.8784], ["Ti", 0.2911, 0.1306, 0.7245], ["O", 0.334, 0.6058, 0.8492], ["O", 0.3047, 0.3236, 0.9152], ["O", 0.4999, 0.6177, 0.9147], ["O", 0.6555, 0.3204, 0.6441], ["O", 0.5406, 0.8609, 0.7505], ["Ti", 0.674, 0.6855, 0.9318], ["O", 0.8022, 0.1551, 0.9611], ["O", 0.5206, 0.6843, 0.6912], ["O", 0.2902, 0.9691, 0.7196], ["Ti", 0.2618, 0.7135, 0.8668], ["O", 0.988, 0.0459, 0.963], ["O", 0.1995, 0.1118, 0.8662], ["Ti", 0.6863, 0.2169, 0.9362], ["O", 0.7582, 0.8592, 0.9077], ["O", 0.2305, 0.757, 0.8019], ["Ti", 0.6437, 0.1536, 0.6693], ["O", 0.2042, 0.0187, 0.8119], ["O", 0.6266, 0.0013, 0.6927], ["Ti", 0.1536, 0.1668, 0.6679], ["O", 0.8301, 0.0333, 0.739], ["O", 0.4037, 0.884, 0.849], ["O", 0.5192, 0.1998, 0.8485], ["O", 0.1581, 0.0178, 0.9216], ["O", 0.0809, 0.5599, 0.8574], ["O", 0.984, 0.1344, 0.9152], ["Ti", 0.6645, 0.0198, 0.7314], ["O", 0.8037, 0.373, 0.9144], ["O", 0.3309, 0.2088, 0.6426], ["O", 0.0193, 0.7194, 0.6905]]}, "structure_after_r2scan": {"lattice_angstrom": [[9.567, 5.524, 0.0], [-9.567, 5.524, 0.0], [0.0, 0.0, 46.437]], "sites_fractional": [["Ga", 0.001, 0.4965, 0.6056], ["Ga", 0.1689, 0.837, 0.6074], ["Ga", 0.0003, 0.0005, 0.6033], ["Ga", 0.164, 0.3302, 0.6028], ["Ga", 0.3343, 0.667, 0.6028], ["Ga", 0.3331, 0.1702, 0.6041], ["Ga", 0.5001, 0.4986, 0.6041], ["Ga", 0.6634, 0.8291, 0.604], ["Ga", 0.5015, 0.9984, 0.6042], ["Ga", 0.6651, 0.3323, 0.604], ["Ga", 0.8345, 0.6679, 0.6038], ["Ga", 0.8304, 0.1639, 0.6024], ["N", 0.1648, 0.6675, 0.5919], ["N", 0.3348, 0.0016, 0.5918], ["N", 0.1657, 0.1651, 0.5893], ["N", 0.3324, 0.498, 0.5907], ["N", 0.5011, 0.8339, 0.5893], ["N", 0.5008, 0.3336, 0.5898], ["N", 0.6672, 0.6652, 0.59], ["N", 0.8309, 0.9966, 0.5906], ["N", 0.665, 0.1663, 0.59], ["N", 0.8349, 0.4997, 0.5915], ["N", 0.0025, 0.8338, 0.5908], ["N", 0.9978, 0.3319, 0.5896], ["Ga", 0.1658, 0.6671, 0.5492], ["Ga", 0.3333, 1.0, 0.5492], ["Ga", 0.1667, 0.1664, 0.5479], ["Ga", 0.3335, 0.4997, 0.5484], ["Ga", 0.5007, 0.834, 0.5479], ["Ga", 0.5002, 0.3334, 0.5482], ["Ga", 0.6668, 0.6665, 0.5483], ["Ga", 0.8329, 0.9992, 0.5483], ["Ga", 0.666, 0.1666, 0.5482], ["Ga", 0.8337, 0.4999, 0.5489], ["Ga", 0.0009, 0.8334, 0.5487], ["Ga", 0.9998, 0.3337, 0.548], ["N", 0.0, 0.5, 0.5345], ["N", 0.1667, 0.8333, 0.5345], ["N", 0.0, 0.0, 0.5345], ["N", 0.1667, 0.3333, 0.5345], ["N", 0.3333, 0.6667, 0.5345], ["N", 0.3333, 0.1667, 0.5345], ["N", 0.5, 0.5, 0.5345], ["N", 0.6667, 0.8333, 0.5345], ["N", 0.5, 0.0, 0.5345], ["N", 0.6667, 0.3333, 0.5345], ["N", 0.8333, 0.6667, 0.5345], ["N", 0.8333, 0.1667, 0.5345], ["Ga", 0.0, 0.5, 0.4923], ["Ga", 0.1667, 0.8333, 0.4923], ["Ga", 0.0, 0.0, 0.4923], ["Ga", 0.1667, 0.3333, 0.4923], ["Ga", 0.3333, 0.6667, 0.4923], ["Ga", 0.3333, 0.1667, 0.4923], ["Ga", 0.5, 0.5, 0.4923], ["Ga", 0.6667, 0.8333, 0.4923], ["Ga", 0.5, 0.0, 0.4923], ["Ga", 0.6667, 0.3333, 0.4923], ["Ga", 0.8333, 0.6667, 0.4923], ["Ga", 0.8333, 0.1667, 0.4923], ["N", 0.1667, 0.6667, 0.4786], ["N", 0.3333, 1.0, 0.4786], ["N", 0.1667, 0.1667, 0.4786], ["N", 0.3333, 0.5, 0.4786], ["N", 0.5, 0.8333, 0.4786], ["N", 0.5, 0.3333, 0.4786], ["N", 0.6667, 0.6667, 0.4786], ["N", 0.8333, 1.0, 0.4786], ["N", 0.6667, 0.1667, 0.4786], ["N", 0.8333, 0.5, 0.4786], ["N", 0.0, 0.8333, 0.4786], ["N", 1.0, 0.3333, 0.4786], ["Ga", 0.1667, 0.6667, 0.4364], ["Ga", 0.3333, 1.0, 0.4364], ["Ga", 0.1667, 0.1667, 0.4364], ["Ga", 0.3333, 0.5, 0.4364], ["Ga", 0.5, 0.8333, 0.4364], ["Ga", 0.5, 0.3333, 0.4364], ["Ga", 0.6667, 0.6667, 0.4364], ["Ga", 0.8333, 1.0, 0.4364], ["Ga", 0.6667, 0.1667, 0.4364], ["Ga", 0.8333, 0.5, 0.4364], ["Ga", 0.0, 0.8333, 0.4364], ["Ga", 1.0, 0.3333, 0.4364], ["N", 0.0, 0.5, 0.4226], ["N", 0.1667, 0.8333, 0.4226], ["N", 0.0, 0.0, 0.4226], ["N", 0.1667, 0.3333, 0.4226], ["N", 0.3333, 0.6667, 0.4226], ["N", 0.3333, 0.1667, 0.4226], ["N", 0.5, 0.5, 0.4226], ["N", 0.6667, 0.8333, 0.4226], ["N", 0.5, 0.0, 0.4226], ["N", 0.6667, 0.3333, 0.4226], ["N", 0.8333, 0.6667, 0.4226], ["N", 0.8333, 0.1667, 0.4226], ["Ga", 0.0, 0.5, 0.3805], ["Ga", 0.1667, 0.8333, 0.3805], ["Ga", 0.0, 0.0, 0.3805], ["Ga", 0.1667, 0.3333, 0.3805], ["Ga", 0.3333, 0.6667, 0.3805], ["Ga", 0.3333, 0.1667, 0.3805], ["Ga", 0.5, 0.5, 0.3805], ["Ga", 0.6667, 0.8333, 0.3805], ["Ga", 0.5, 0.0, 0.3805], ["Ga", 0.6667, 0.3333, 0.3805], ["Ga", 0.8333, 0.6667, 0.3805], ["Ga", 0.8333, 0.1667, 0.3805], ["N", 0.1667, 0.6667, 0.3667], ["N", 0.3333, 1.0, 0.3667], ["N", 0.1667, 0.1667, 0.3667], ["N", 0.3333, 0.5, 0.3667], ["N", 0.5, 0.8333, 0.3667], ["N", 0.5, 0.3333, 0.3667], ["N", 0.6667, 0.6667, 0.3667], ["N", 0.8333, 1.0, 0.3667], ["N", 0.6667, 0.1667, 0.3667], ["N", 0.8333, 0.5, 0.3667], ["N", 0.0, 0.8333, 0.3667], ["N", 1.0, 0.3333, 0.3667], ["H", 0.3333, 1.0, 0.3447], ["H", 0.1667, 0.1667, 0.3447], ["H", 0.3333, 0.5, 0.3447], ["H", 0.5, 0.8333, 0.3447], ["H", 0.6667, 0.6667, 0.3447], ["H", 0.6667, 0.1667, 0.3447], ["H", 0.8333, 0.5, 0.3447], ["H", 0.0, 0.8333, 0.3447], ["H", 1.0, 0.3333, 0.3447], ["Ga", 0.9998, 0.5026, 0.0007], ["Ga", 0.1732, 0.8351, 0.9989], ["Ga", 0.9982, 0.0026, 0.0014], ["Ga", 0.1678, 0.3323, 0.0001], ["Ga", 0.3303, 0.6602, 0.9981], ["Ga", 0.3315, 0.1659, 0.0005], ["Ga", 0.5022, 0.5017, 0.0018], ["Ga", 0.6698, 0.8344, 0.9985], ["Ga", 0.5003, 0.0043, 0.9992], ["Ga", 0.6706, 0.3362, 0.0015], ["Ga", 0.8305, 0.6661, 0.0003], ["Ga", 0.8308, 0.1653, 0.0005], ["N", 0.1695, 0.6679, 0.0136], ["N", 0.3335, 0.0003, 0.0142], ["N", 0.1667, 0.1671, 0.0149], ["N", 0.3337, 0.4994, 0.0142], ["N", 0.4985, 0.8323, 0.0109], ["N", 0.5006, 0.3332, 0.0134], ["N", 0.667, 0.6693, 0.0145], ["N", 0.8305, 0.9997, 0.0147], ["N", 0.6663, 0.1674, 0.0146], ["N", 0.8356, 0.5036, 0.015], ["N", 0.003, 0.8341, 0.0119], ["N", 0.0001, 0.3341, 0.0127], ["Ga", 0.1676, 0.6672, 0.0556], ["Ga", 0.3334, 0.9999, 0.0558], ["Ga", 0.1669, 0.167, 0.0562], ["Ga", 0.3331, 0.5002, 0.0559], ["Ga", 0.4998, 0.833, 0.0545], ["Ga", 0.4999, 0.333, 0.0558], ["Ga", 0.667, 0.6677, 0.0561], ["Ga", 0.8324, 0.9997, 0.0561], ["Ga", 0.6664, 0.1664, 0.0561], ["Ga", 0.8338, 0.5007, 0.0564], ["Ga", 0.0009, 0.8333, 0.0551], ["Ga", 0.0, 0.3333, 0.0555], ["N", 0.0, 0.5, 0.0697], ["N", 0.1667, 0.8333, 0.0697], ["N", 0.0, 0.0, 0.0697], ["N", 0.1667, 0.3333, 0.0697], ["N", 0.3333, 0.6667, 0.0697], ["N", 0.3333, 0.1667, 0.0697], ["N", 0.5, 0.5, 0.0697], ["N", 0.6667, 0.8333, 0.0697], ["N", 0.5, 0.0, 0.0697], ["N", 0.6667, 0.3333, 0.0697], ["N", 0.8333, 0.6667, 0.0697], ["N", 0.8333, 0.1667, 0.0697], ["Ga", 0.0, 0.5, 0.1119], ["Ga", 0.1667, 0.8333, 0.1119], ["Ga", 0.0, 0.0, 0.1119], ["Ga", 0.1667, 0.3333, 0.1119], ["Ga", 0.3333, 0.6667, 0.1119], ["Ga", 0.3333, 0.1667, 0.1119], ["Ga", 0.5, 0.5, 0.1119], ["Ga", 0.6667, 0.8333, 0.1119], ["Ga", 0.5, 0.0, 0.1119], ["Ga", 0.6667, 0.3333, 0.1119], ["Ga", 0.8333, 0.6667, 0.1119], ["Ga", 0.8333, 0.1667, 0.1119], ["N", 0.1667, 0.6667, 0.1256], ["N", 0.3333, 1.0, 0.1256], ["N", 0.1667, 0.1667, 0.1256], ["N", 0.3333, 0.5, 0.1256], ["N", 0.5, 0.8333, 0.1256], ["N", 0.5, 0.3333, 0.1256], ["N", 0.6667, 0.6667, 0.1256], ["N", 0.8333, 1.0, 0.1256], ["N", 0.6667, 0.1667, 0.1256], ["N", 0.8333, 0.5, 0.1256], ["N", 0.0, 0.8333, 0.1256], ["N", 1.0, 0.3333, 0.1256], ["Ga", 0.1667, 0.6667, 0.1678], ["Ga", 0.3333, 1.0, 0.1678], ["Ga", 0.1667, 0.1667, 0.1678], ["Ga", 0.3333, 0.5, 0.1678], ["Ga", 0.5, 0.8333, 0.1678], ["Ga", 0.5, 0.3333, 0.1678], ["Ga", 0.6667, 0.6667, 0.1678], ["Ga", 0.8333, 1.0, 0.1678], ["Ga", 0.6667, 0.1667, 0.1678], ["Ga", 0.8333, 0.5, 0.1678], ["Ga", 0.0, 0.8333, 0.1678], ["Ga", 1.0, 0.3333, 0.1678], ["N", 0.0, 0.5, 0.1816], ["N", 0.1667, 0.8333, 0.1816], ["N", 0.0, 0.0, 0.1816], ["N", 0.1667, 0.3333, 0.1816], ["N", 0.3333, 0.6667, 0.1816], ["N", 0.3333, 0.1667, 0.1816], ["N", 0.5, 0.5, 0.1816], ["N", 0.6667, 0.8333, 0.1816], ["N", 0.5, 0.0, 0.1816], ["N", 0.6667, 0.3333, 0.1816], ["N", 0.8333, 0.6667, 0.1816], ["N", 0.8333, 0.1667, 0.1816], ["Ga", 0.0, 0.5, 0.2237], ["Ga", 0.1667, 0.8333, 0.2237], ["Ga", 0.0, 0.0, 0.2237], ["Ga", 0.1667, 0.3333, 0.2237], ["Ga", 0.3333, 0.6667, 0.2237], ["Ga", 0.3333, 0.1667, 0.2237], ["Ga", 0.5, 0.5, 0.2237], ["Ga", 0.6667, 0.8333, 0.2237], ["Ga", 0.5, 0.0, 0.2237], ["Ga", 0.6667, 0.3333, 0.2237], ["Ga", 0.8333, 0.6667, 0.2237], ["Ga", 0.8333, 0.1667, 0.2237], ["N", 0.1667, 0.6667, 0.2375], ["N", 0.3333, 1.0, 0.2375], ["N", 0.1667, 0.1667, 0.2375], ["N", 0.3333, 0.5, 0.2375], ["N", 0.5, 0.8333, 0.2375], ["N", 0.5, 0.3333, 0.2375], ["N", 0.6667, 0.6667, 0.2375], ["N", 0.8333, 1.0, 0.2375], ["N", 0.6667, 0.1667, 0.2375], ["N", 0.8333, 0.5, 0.2375], ["N", 0.0, 0.8333, 0.2375], ["N", 1.0, 0.3333, 0.2375], ["H", 0.3333, 1.0, 0.2595], ["H", 0.1667, 0.1667, 0.2595], ["H", 0.3333, 0.5, 0.2595], ["H", 0.5, 0.8333, 0.2595], ["H", 0.6667, 0.6667, 0.2595], ["H", 0.6667, 0.1667, 0.2595], ["H", 0.8333, 0.5, 0.2595], ["H", 0.0, 0.8333, 0.2595], ["H", 1.0, 0.3333, 0.2595], ["O", 0.172, 0.8631, 0.6469], ["Ti", 0.4765, 0.8137, 0.6657], ["O", 0.2052, 0.2783, 0.8328], ["O", 0.433, 0.9738, 0.7937], ["O", 0.738, 0.4709, 0.8461], ["O", 0.7188, 0.1214, 0.8041], ["O", 0.9821, 0.1102, 0.7965], ["O", 0.3233, 0.2701, 0.6934], ["O", 0.0343, 0.2083, 0.6883], ["O", 0.8094, 0.7977, 0.6879], ["O", 0.3321, 0.7951, 0.6888], ["O", 0.5853, 0.3087, 0.7953], ["O", 0.6564, 0.7152, 0.8503], ["Ti", 0.8131, 0.0176, 0.935], ["O", 0.3026, 0.1419, 0.9614], ["Ti", 0.1294, 0.155, 0.9385], ["O", 0.715, 0.9894, 0.8579], ["O", 0.3587, 0.6918, 0.6414], ["Ti", 0.1146, 0.4109, 0.8449], ["O", 0.8167, 0.162, 0.6425], ["O", 0.3151, 0.9432, 0.9002], ["Y", 0.9126, 0.6096, 0.8722], ["O", 0.6928, 0.0635, 0.9141], ["O", 0.2619, 0.6747, 0.9054], ["Ti", 0.3883, 0.7807, 0.7823], ["Ti", 0.567, 0.3609, 0.8359], ["Ti", 0.4891, 0.3291, 0.6687], ["O", 0.5052, 0.5211, 0.9618], ["O", 0.6393, 0.4938, 0.6865], ["O", 0.6375, 0.1471, 0.7494], ["O", 0.0441, 0.3144, 0.7508], ["Ti", 0.4957, 0.3968, 0.7709], ["Ti", 0.5891, 0.1469, 0.7864], ["O", 0.5243, 0.9922, 0.6441], ["Ti", 0.1402, 0.9345, 0.8864], ["O", 0.0043, 0.5382, 0.9614], ["O", 0.9452, 0.8264, 0.8774], ["Ti", 0.1089, 0.0955, 0.8256], ["O", 0.1528, 0.4549, 0.8056], ["Ti", 0.6444, 0.6616, 0.6682], ["O", 0.7084, 0.355, 0.9627], ["Ti", 0.1634, 0.6697, 0.939], ["O", 0.1251, 0.0989, 0.7445], ["Ti", 0.7911, 0.8677, 0.8691], ["O", 0.4709, 0.7052, 0.8021], ["O", 0.1253, 0.005, 0.6879], ["Y", 0.541, 0.0483, 0.8775], ["Ti", 0.3583, 0.487, 0.9386], ["O", 0.192, 0.3267, 0.9609], ["Ti", 0.2756, 0.8972, 0.8232], ["O", 0.2862, 0.6353, 0.7549], ["Ti", 0.9914, 0.1326, 0.7565], ["O", 0.5198, 0.4979, 0.6435], ["O", 0.7437, 0.5827, 0.9111], ["Ti", 0.8372, 0.0988, 0.8286], ["O", 0.5189, 0.1714, 0.9159], ["O", 0.607, 0.5427, 0.7508], ["O", 0.3421, 0.4299, 0.7618], ["O", 0.4171, 0.2333, 0.7491], ["Ti", 0.2087, 0.8557, 0.6866], ["O", 0.5, 0.0464, 0.9607], ["O", 0.1479, 0.8015, 0.8567], ["O", 0.6397, 0.7966, 0.6434], ["Ti", 0.2817, 0.2998, 0.8752], ["Ti", 0.8385, 0.5198, 0.9375], ["O", 0.4546, 0.4218, 0.8605], ["Ti", 0.3563, 0.0401, 0.9367], ["O", 0.9314, 0.9974, 0.8431], ["O", 0.7982, 0.643, 0.9612], ["O", 0.1252, 0.2993, 0.6415], ["O", 0.6977, 0.8377, 0.9589], ["Ti", 0.9627, 0.2904, 0.6634], ["O", 0.221, 0.8353, 0.9587], ["O", 0.012, 0.6496, 0.9159], ["Y", 0.8448, 0.509, 0.6736], ["O", 0.9879, 0.4646, 0.6456], ["Ti", 0.4865, 0.597, 0.8341], ["O", 0.8404, 0.6782, 0.6442], ["O", 0.5064, 0.4757, 0.8095], ["O", 0.2917, 0.6089, 0.9584], ["O", 0.519, 0.1913, 0.6862], ["Y", 0.4843, 0.6348, 0.7369], ["Ti", 0.966, 0.8502, 0.6689], ["O", 0.9325, 0.2661, 0.8437], ["O", 0.0078, 0.0046, 0.6432], ["O", 0.8208, 0.2995, 0.6866], ["Ti", 0.1931, 0.4541, 0.7694], ["O", 0.1687, 0.3702, 0.8796], ["Ti", 0.2797, 0.1269, 0.7239], ["O", 0.3309, 0.5934, 0.8507], ["O", 0.3031, 0.3135, 0.9157], ["O", 0.4958, 0.6096, 0.9148], ["O", 0.6548, 0.3229, 0.6441], ["O", 0.5318, 0.8493, 0.7505], ["Ti", 0.6697, 0.6748, 0.9326], ["O", 0.7993, 0.1471, 0.9612], ["O", 0.5191, 0.6855, 0.691], ["O", 0.287, 0.9696, 0.7196], ["Ti", 0.257, 0.7002, 0.8676], ["O", 0.9854, 0.0371, 0.9632], ["O", 0.1929, 0.0972, 0.8669], ["Ti", 0.6824, 0.2073, 0.9361], ["O", 0.7559, 0.8484, 0.9084], ["O", 0.224, 0.7451, 0.8026], ["Ti", 0.6449, 0.1554, 0.6695], ["O", 0.198, 0.0071, 0.8123], ["O", 0.6254, 0.0038, 0.6932], ["Ti", 0.154, 0.1713, 0.6675], ["O", 0.8208, 0.0247, 0.7403], ["O", 0.3972, 0.872, 0.8499], ["O", 0.513, 0.1855, 0.8481], ["O", 0.1545, 0.0082, 0.922], ["O", 0.0759, 0.5466, 0.8584], ["O", 0.9808, 0.1248, 0.9155], ["Ti", 0.6556, 0.0107, 0.7321], ["O", 0.8001, 0.3646, 0.9144], ["O", 0.3306, 0.2113, 0.6426], ["O", 0.0193, 0.7227, 0.6904]]}, "definitions": "The barrier for holes is the channel's valence edge less the insulator's, and that for electrons is the insulator's conduction edge less the channel's. By our own rule, the glass's valence edge passes over one filled level for every 20 anions, which in oxides usually puts it 0.2 to 0.7 eV under the highest, and with nitrogen can put it further. Its conduction edge passes over up to as many empty levels that are spread over fewer than ten atoms.", "run_times": ["r²SCAN and HSE06 on the channel's crystal (4 atoms): 11 s on 16 vCPUs (Intel Xeon).", "melt, quench and vibrations of the glass with PET-MAD, 6 runs (106 atoms): 1,101 to 1,842 s each on 4 vCPUs (AMD EPYC, Intel Xeon).", "r²SCAN relaxation of the glass in the DFT code, 6 runs (106 atoms): 194 to 820 s each on 16 vCPUs (Intel Xeon).", "levels of the glass in the DFT code, once with HSE06 and twice with dielectric-dependent PBE0, 6 runs (106 atoms): 251 to 844 s each on 16 vCPUs (AMD EPYC, Intel Xeon).", "melt and quench of the insulator on the channel with PET-MAD, 10 runs (286 atoms): 1,001 to 1,907 s each on 16 vCPUs (AMD EPYC).", "r²SCAN relaxation of the stack in the DFT code, 10 runs (376 atoms): 337 to 769 s each on 16 vCPUs (AMD EPYC, Intel Xeon)."]}